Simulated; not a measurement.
{"formula": "HfVZn4", "space_group": "F-43m", "property": "Bader charges", "method": {"name": "r²SCAN, with Bader's analysis of the density", "program": "our DFT code", "known_error": "In our tests on over 100 crystals, our DFT code's and VASP's mean charges of an element differed by 0.01 e in the median, and by about 0.3 e at most, in perchlorates, where our DFT code's match a calculation with all the electrons."}, "notes": ["A Bader charge is not an oxidation state: in a salt it's usually smaller, and in an alloy it also counts how the atoms share the space.", "Our own script averages the atoms' charges, and gives any maximum of the density on a bond between two like atoms of a non-metal or metalloid to those atoms.", "Electrons between the atoms, as in an electride, count as an atom's unless the density has a maximum there.", "The values leave out spin–orbit coupling.", "The remaining notes are on the crystal's structure and ground state.", "r²SCAN can give a metal moments that are too large, or that the real one lacks, and can choose the wrong order."], "structure": {"cell": {"a": 7.124}, "sites": [["Hf", "4a", 0, 0, 0], ["V", "4c", 0.25, 0.25, 0.25], ["Zn", "16e", 0.6249, 0.6249, 0.6249]], "relaxed_in": "r²SCAN", "starting_structure": "a calculated one from the Alexandria database"}, "values": {"mean_charges_e": {"Hf": 1.33, "V": 0.65, "Zn": -0.49}, "mean_basin_volumes_Å3": {"Hf": 15.8, "V": 14.0, "Zn": 15.1}}, "ground_state": {"method": "r²SCAN", "program": "our DFT code", "energy_above_hull_meV_per_atom": 0, "magnetic_order": "ferromagnetic"}, "run_times": {"this_property": ["Our DFT code, r²SCAN single point with Bader charges (6 atoms, 1,024 k-points, spin-polarised): 35 s on 4 vCPUs (AMD EPYC)."]}}